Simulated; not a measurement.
{"property": "capture of carriers at a defect's level", "host": "Hf₀.₅Zr₀.₅O₂ in hafnia's polar orthorhombic form, with Hf and Zr in alternate (001) planes", "formula": "HfZrO4", "space_group": "Pc", "defect": "N on a site of O next to Sr on a site of Hf", "symbol": "N_O–Sr_Hf", "level": "(-1/-2)", "lies_on": "site 4 of O's 4 kinds (2 Hf and 2 Zr at a mean 2.19 Å in the crystal)", "method": "Every value is calculated by DFT, and not measured, in our plane-wave PAW DFT code. Each is under its method's name: the screened hybrid HSE06; DD-r²SCAN, which is r²SCAN with a share of 1/ε∞ = 0.205 of unscreened exact exchange; the middle-range hybrid HISS; or plain r²SCAN, whose gap is too narrow. The cell has 144 sites, on r²SCAN's lattice, with one mean-value k-point and smooth cutoffs centred on 510 eV (HSE06 and HISS) and 540 eV (DD-r²SCAN and r²SCAN). Each charge's start came from a search of many sites, shapes and spins in r²SCAN and HSE06, on an earlier build. HSE06 relaxed those starts. To find two states that a downhill path joins, one charge's structure is then given the other charge and relaxed. Each method relaxed both states at those spins, and followed each along the line through the minima, with closed shells kept unpolarised. Lower electronic states were searched for at both minima's structures, and not at the other points. The points take a looser SCF tolerance than the default, which moved a test's energy by under 0.2 meV. Where the carrier leaves its orbital on the defect, the difference of the two curves is extended as a straight line. Levels have Kumagai and Oba's correction (Phys. Rev. B 89, 195205), and count from that method's own band edges. The ions beyond the cell are added, as a second vibration that a point charge displaces, to the relaxation energies, Huang–Rhys factors, light, barriers and cross-sections. Cross-sections follow Alkauskas, Yan and Van de Walle (Phys. Rev. B 90, 075202), on each method's anharmonic curves. All take HSE06's electron–phonon coupling with the bands within 26 meV of the edge, uncorrected for the cell's charge, and a point charge's Sommerfeld factor at HSE06's harmonic mean mass. That analysis is by our own code. There is no spin–orbit coupling, dispersion term, vibrational entropy or narrowing of the gap by vibrations.", "lab_check": {"result": "This kind missed most of the marks that were set before it was compared with measurements. Only its levels passed. The figures are HSE06's, mostly for Si, Ge and GaN, and no gate oxide or silicon nitride was checked.", "levels": "Passed in HSE06 and DD-r²SCAN, and missed in the other two. 55 of 57 were found, and missed by 0.13 eV on average (10% of the gap), and by up to 0.67. DD-r²SCAN's missed by 0.13, HISS's by 0.18 and r²SCAN's by 0.28. Differences within a host missed by 0.14 eV, which is 90% of their mean size, though those over 0.2 eV had the right sign in 93% of pairs. The only three in oxides (Ga₂O₃ and ZnO) were all about 0.4 eV too shallow (34 to 71% of their depth). HSE06's gaps of GaN and AlN are 8% too narrow, and the other hybrids' 5 to 16% too wide. Oxides' gaps may be further off.", "relaxation_energies": "Missed. 20 were too large by 0.17 eV on average (53% of the measured mean), as an offset and not a factor, and the other hybrids' were larger still. In GaN about 0.07 eV of that comes from how the measured ones are defined. Changes within a host were good to 28%, and those over 0.1 eV had the right sign in 96% of pairs. Ten phonon energies were 37% too low, largely as they leave out the ions beyond the cell.", "light": "Missed. All 16 energies were too low, by 0.45 eV on average (17%; DD-r²SCAN's missed by 12% and HISS's by 11%) and by up to 1.3 in ZnO, though changes over 0.2 eV within a host all had the right sign. Ten widths in GaN were within 11% on average, but their order was unreliable.", "cross_sections": "Missed badly. 30 of 44 got a value. The 16 that release under three times their relaxation energy were off by a median factor of 10, and by up to 10⁵. The other 14 were off by a median factor of about 6,000, and by up to 10¹⁰ or more, nearly all too low, as were all 7 at attractive centres.", "barriers": "Missed. The cross-sections' own had a value for only 11, which missed by 0.02 eV on average, or as much as their size. Of the 16 classical barriers on the curves, 8 were under 0.1 eV, and the rest were 0.12 to 2.3 eV. So a high barrier or a small cross-section here doesn't show that the real capture is slow."}, "known_error": "A random sample, of 69 levels of 25 defects, was repeated in HSE06 in a cell about twice as large, at one k-point. In gaps over 2 eV the levels moved by 0.3% of the gap on average, the relaxation energies by 1.5% of their mean and the barriers by 5% of theirs. In narrower gaps those were 1.3%, 7% and 27%, the last mostly in a few cases. Cross-sections typically moved under twofold, but at worst by over 10⁵ (in Ge). By the later, fuller set of those repeats, about one in nine distances between the minima, and one in seven Huang–Rhys factors, moved by 10% or more. Searching 26 crossings in all coordinates changed their barriers by about 20% of their mean, and lowered 5 by over 0.1 eV. In a small cell, VASP's HSE06 repeated 172 sums of the two relaxation energies to 0.3% of their mean in the wider gaps, and to 0.5% in the narrower. In one more it ended in another electronic state, and was 55% higher. A barrier that rests on an extended curve is rough. Searching 61 defects again, with three times the random moves, found a lower state at 7 of their 183 stable charges (4%).", "definitions": "Q is the mass-weighted distance along the straight line from the higher charge's minimum (x = 0) to the lower's (x = 1). A charge's relaxation energy is its energy at the other's structure above its own minimum. Its phonon energy is from the cell's curvature along Q about that minimum, and its Huang–Rhys factor counts the phonons in its relaxation. A barrier on the curves is the least classical energy at which the two states meet, with the carrier at its band's edge. Tunnelling or a crossing off the line can make a real activation energy far lower, and a repulsive centre's field adds to it. Marcus's is (released − λ)²/4λ, for the mean relaxation energy λ, where the two are within twofold. A capture is inverted if it releases more than the final charge's relaxation energy. Light's energies are vertical ones, between the level and that band's edge. They're given where they lie in the gap and both charges keep the carrier on the defect, and don't show that it glows. A width is at half height, for a Gaussian. It takes one vibration along the line for all those in the cell, and so is narrower than they would give wherever soft and stiff ones both take part. A cross-section is for direct capture by many phonons alone, into one final structure, and is the coefficient over √(3kT/m), with the density-of-states mass. It leaves out capture through excited or hydrogen-like states, other vibrations, Auger capture and light, so a real one can be far larger. The carrier is taken to be in its band, though many oxides trap holes by themselves. A host's atom between the sites, with an empty site beside it, has sometimes just swung aside by about 1 Å, with its bonds whole. A small v is a vacancy.", "notes_with_values_in_HSE06_unless_they_name_another_method": ["In this host HSE06 traps a hole with no defect, about 0.35 eV from its band's edge. So a defect binds one only by as much as its level is deeper than that.", "Some of these results are doubtful; see the notes after them."], "band_gap_eV": {"HSE06": 5.62, "DD-r²SCAN": 6.33, "HISS": 6.49, "r²SCAN": 4.47}, "level_above_valence_band_eV": {"HSE06": 2.08, "DD-r²SCAN": 2.2, "HISS": 2.48, "r²SCAN": 1.18}, "distance_between_the_minima_u½Å": {"HSE06": 4.59, "DD-r²SCAN": 4.54, "HISS": 4.65, "r²SCAN": 4.41}, "longest_move_of_an_atom_Å": {"HSE06": 0.63, "DD-r²SCAN": 0.63, "HISS": 0.65, "r²SCAN": 0.61}, "part_of_each_relaxation_energy_from_ions_beyond_the_cell_eV": 0.29, "states": [{"charge": -1, "net_spin_μB": 0, "structure_in_HSE06": "One N lies 0.72 Å from a 4-fold site of O, with 1 O at 1.52 Å, 1 Hf at 2.10 Å, 2 Zr at 2.28 to 2.32 Å and 1 Sr at 2.99 Å. One Sr lies on a 7-fold site of Hf, with 7 O at 2.25 to 3.05 Å and 1 N at 2.99 Å. Those two atoms are 2.99 Å apart.", "relaxation_energy_eV": {"HSE06": 2.1, "DD-r²SCAN": 2.08, "HISS": 2.36, "r²SCAN": 1.48}, "phonon_energy_meV": {"HSE06": 68, "DD-r²SCAN": 66, "HISS": 73, "r²SCAN": 60}, "Huang_Rhys_factor": {"HSE06": 30.0, "DD-r²SCAN": 30.0, "HISS": 32.0, "r²SCAN": 23.0}}, {"charge": -2, "net_spin_μB": 1, "structure_in_HSE06": "One N lies on a 4-fold site of O, with 1 Hf at 2.14 Å, 2 Zr at 2.20 to 2.23 Å, 1 Sr at 2.49 Å and 5 O at 2.50 to 2.75 Å. One Sr lies on a 7-fold site of Hf, with 7 O at 2.25 to 3.06 Å and 1 N at 2.49 Å. Those two atoms are 2.49 Å apart.", "relaxation_energy_eV": {"HSE06": 3.73, "DD-r²SCAN": 4.0, "HISS": 4.24, "r²SCAN": 3.52}, "phonon_energy_meV": {"HSE06": 36, "DD-r²SCAN": 37, "HISS": 38, "r²SCAN": 36}, "Huang_Rhys_factor": {"HSE06": 99.0, "DD-r²SCAN": 100.0, "HISS": 110.0, "r²SCAN": 94.0}}], "electron_capture": {"reaction": "N_O–Sr_Hf(-1) + e⁻ → N_O–Sr_Hf(-2)", "centre": "repulsive", "energy_released_eV": {"HSE06": 3.54, "DD-r²SCAN": 4.13, "HISS": 4.01, "r²SCAN": 3.29}, "barrier_rests_on_an_extended_curve_in": "HSE06, DD-r²SCAN, HISS and r²SCAN", "barrier_on_the_curves_eV": {"HSE06": 0.02, "DD-r²SCAN": 0.0, "HISS": 0.03, "r²SCAN": 0.02}, "Marcus's_barrier_eV": {"HSE06": 0.03, "DD-r²SCAN": 0.1, "HISS": 0.04}, "emitted_light_eV": {"DD-r²SCAN": 0.13}, "absorbed_light_that_frees_the_carrier_eV": {"DD-r²SCAN": 6.2, "HISS": 6.37}, "direct_multiphonon_cross_section_at_300_K_cm²": {"HSE06": 7.5e-18, "DD-r²SCAN": 1.3e-17, "HISS": 5.6e-18, "r²SCAN": 8.2e-18}, "its_range_among_the_hybrids_in_decades": 0.4, "in_HSE06": {"coupling_eV_per_u½Å": 0.0051, "coupling_taken_at": "N_O–Sr_Hf(-2)", "Sommerfeld_factor_at_300_K": 0.015, "coefficient_at_300_K_cm³_per_s": 6.5e-11, "cross_section_cm²": {"150 K": 2.2e-18, "450 K": 1.3e-17}, "its_activation_energy_near_300_K_eV": 0.04}}, "hole_capture": {"reaction": "N_O–Sr_Hf(-2) + h⁺ → N_O–Sr_Hf(-1)", "centre": "attractive", "energy_released_eV": {"HSE06": 2.08, "DD-r²SCAN": 2.2, "HISS": 2.48, "r²SCAN": 1.18}, "barrier_on_the_curves_eV": {"HSE06": 0.0, "DD-r²SCAN": 0.01, "HISS": 0.01, "r²SCAN": 0.06}, "Marcus's_barrier_eV": {"HSE06": 0.06, "DD-r²SCAN": 0.06, "HISS": 0.05}, "emitted_light_eV": {"DD-r²SCAN": 0.13, "HISS": 0.12}, "absorbed_light_that_frees_the_carrier_eV": {"DD-r²SCAN": 6.2}, "doubts_on_the_cross_section": "The coupling was taken at a minimum beyond the stretch over which the curves follow one orbital, so it may be another orbital's. A value over 1.7e-14 cm² passes what s-wave scattering allows at 300 K, so it only shows that the capture is very fast.", "direct_multiphonon_cross_section_at_300_K_cm²": {"HSE06": 4.2e-13, "DD-r²SCAN": 2.9e-13, "HISS": 3e-13, "r²SCAN": 1e-13}, "its_range_among_the_hybrids_in_decades": 0.2, "in_HSE06": {"coupling_eV_per_u½Å": 0.016, "coupling_taken_at": "N_O–Sr_Hf(-1)", "Sommerfeld_factor_at_300_K": 18.0, "coefficient_at_300_K_cm³_per_s": 3.1e-06, "cross_section_cm²": {"150 K": 8.9e-13, "450 K": 2.6e-13}, "its_activation_energy_near_300_K_eV": -0.03}}, "agreement_between_methods": {"the_level_lies": {"in the gap's lower half": "HSE06, DD-r²SCAN, HISS and r²SCAN"}, "the_lower_barrier_on_the_curves_is": {"neither, within 0.05 eV or both too high": "HSE06, DD-r²SCAN, HISS and r²SCAN"}, "the_electron's_capture_is": {"not inverted": "HSE06, HISS and r²SCAN", "inverted": "DD-r²SCAN"}, "the_hole's_capture_is": {"not inverted": "HSE06 and r²SCAN", "inverted": "DD-r²SCAN and HISS"}, "range_of_λ_among_the_hybrids_as_percent_of_its_mean": 12}, "atoms_in_HSE06": {"orbital_that_takes_the_carrier": "By Löwdin's projections at x = 0.5 and one k-point, which can make like atoms differ, it has 56% on N1 (mostly p) and 23% on O1 (mostly p), and 1% on the half of the atoms that is furthest from the defect.", "bonds_and_near_distances_that_change_most_Å_from_-1_to_-2": ["O1–N1 1.524 → 2.639", "N1–Sr1 2.988 → 2.488", "Zr4–O1 2.490 → 2.155", "O1–Zr3 2.257 → 2.025", "Zr2–N1 2.319 → 2.205", "O10–Zr5 2.286 → 2.175"], "columns": "atom | place at x = 0, in Å from the defect's middle | move to x = 1, in Å | moments at x = 0 and 1, in μB | Bader charges likewise", "about_those_places": "The cell is periodic, and some of these atoms lie nearer to each other, or to the defect's middle, by their images in the next cell than by these places."}, "curves_in_HSE06": {"columns": "x | Q in u½Å | the cell's energy in eV above its own minimum, of N_O–Sr_Hf(-1) | of N_O–Sr_Hf(-2). Brackets mark a point that the curve leaves out, as one charge's electrons are changing their state there or before it, and a dash one that wasn't obtained.", "points": ["-0.35 | -1.59 | 2.679 | –", "-0.28 | -1.28 | 1.459 | –", "-0.20 | -0.92 | 0.626 | –", "-0.15 | -0.70 | 0.322 | (4.008)", "0.00 | 0.00 | 0.000 | (3.446)", "0.17 | 0.77 | 0.199 | 2.503", "0.33 | 1.53 | 0.586 | 1.524", "0.50 | 2.30 | 0.986 | 0.821", "0.67 | 3.06 | 1.325 | 0.359", "0.83 | 3.83 | 1.587 | 0.090", "1.00 | 4.59 | 1.814 | 0.000", "1.21 | 5.55 | 2.148 | 0.145", "1.42 | 6.53 | 2.661 | 0.607", "1.64 | 7.51 | 3.428 | 1.408", "1.86 | 8.53 | (4.536) | 2.612"]}, "host_crystal": {"primitive_cell_Å": ["0.0000 5.0511 0.0000", "-0.0077 0.0000 5.0781", "5.2654 0.0000 -0.0080"], "supercell_matrix": [[-2, 1, -1], [1, -2, -1], [-1, -2, 1]], "nearest_image_Å": 12.5, "means_over_directions_in_r²SCAN": {"optical_permittivity": 4.88, "static_permittivity": 23.6, "mean_longitudinal_optical_phonon_meV": 83}, "masses_of_one_band_and_valley_in_HSE06": {"electron": {"density_of_states": 1.8, "harmonic_mean": 1.8}, "hole": {"density_of_states": 2.5, "harmonic_mean": 1.7}}}, "notes_on_the_results": {"notes_with_values_in_HSE06_unless_they_name_another_method": ["This N_O–Sr_Hf(-1) lies 0.59 eV above the lowest that was found at that charge, and so is metastable. The level between the two charges' lowest states is at 2.67 eV from the valence band's edge.", "At the other charge's structure N_O–Sr_Hf(-1) has a lower electronic state than the one whose values are given: by 0.28 eV in HSE06 (net spin 0 μB), 0.43 eV in DD-r²SCAN (net spin 0 μB), 0.44 eV in HISS (net spin 0 μB) and 0.33 eV in r²SCAN (net spin 2 μB).", "N_O–Sr_Hf(-2) is never the lowest charge (a negative U), by at least 0.09 eV: -1 and -3 are equal at 2.57 eV from the valence band's edge, though their lowest states and its own aren't all on one kind of site.", "In the search for starts this pair at -2 lay above its separated parts at every Fermi level, so there it isn't bound, and would last only while they can't move.", "In HSE06, DD-r²SCAN, HISS and r²SCAN the carrier changes its orbital on the defect between the minima. The curves keep to one orbital, so barriers beyond that change are less sure.", "In HSE06, DD-r²SCAN, HISS and r²SCAN an atom moves by over 0.6 Å, so one straight vibration describes the change only roughly."]}, "run_times": ["HSE06 relaxation and search for lower electronic states in our DFT code, 4 runs (144 atoms): 28 to 44 s each on one H100.", "HSE06 in our DFT code: both charges' relaxations, the points of both curves, and the searches for lower electronic states (144 atoms): 327 s on one H100.", "HSE06 relaxation of the perfect supercell, and band edges in the primitive cell, in our DFT code (144 atoms): 24 s on one H200.", "HSE06 electron–phonon couplings with the band edges in our DFT code (144 atoms): 155 s on one H100.", "DD-r²SCAN in our DFT code: both charges' relaxations, the points of both curves, and the searches for lower electronic states (144 atoms): 468 s on one H100.", "DD-r²SCAN relaxation of the perfect supercell, and band edges in the primitive cell, in our DFT code (144 atoms): 24 s on one H200.", "HISS in our DFT code: both charges' relaxations, the points of both curves, and the searches for lower electronic states (144 atoms): 414 s on one H100.", "HISS relaxation of the perfect supercell, and band edges in the primitive cell, in our DFT code (144 atoms): 34 s on one H200.", "r²SCAN in our DFT code: both charges' relaxations, the points of both curves, and the searches for lower electronic states (144 atoms): 1,205 s on 32 vCPUs (Intel Xeon 6975P-C).", "r²SCAN relaxation of the perfect supercell, and band edges in the primitive cell, in our DFT code (144 atoms): 17 s on 32 vCPUs (AMD EPYC)."]}